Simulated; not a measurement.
{"reaction": "SeH(nPr) → Se + C3H8", "what": "Reductive elimination of H–nPr from hydrido(propyl)selenium, in the gas", "ligands": {"nPr": "propyl"}, "about": "Each species is calculated as one uncharged molecule in vacuum, in its lowest form found, whatever its form in a real solid, liquid or vapour. Molecules are chosen to fill series, and some have never been made.", "series": ["Reductive elimination of H–nPr from MH(nPr), in the gas", "Reductive elimination of H–X from SeHX, in the gas"], "method": {"program": "The DFT code, in Gaussian basis sets, with all electrons and scalar relativity (X2C).", "structures": "Shapes, conformers and spins were searched with the learned potential OrbMol-v2. The lowest few of each spin were then relaxed in PBE0-D3(BJ), which also gave the harmonic vibrations. That used x2c-TZVPPall on C and H, and the energies' basis on other atoms.", "energies": "Single points on those structures, each with a search for lower electronic states, in x2c-TZVPPall (quadruple zeta from K on) with added diffuse functions, and with no counterpoise correction. Open shells are unrestricted, and so is a singlet where that lowers it. Each species has the spin that is lowest in ωB97M-V, which is the main method. ωB97M(2) is a double hybrid.", "CCSD(T)": "On restricted Hartree–Fock orbitals, in x2c-TZVPPall, plus MP2's change on going to x2c-QZVPPall with added diffuse functions. Hf to Hg instead have cc-pwCVTZ-PP and cc-pwCVQZ-PP, with core potentials. The valence is correlated, with any shells just under it, and the rest is frozen. It isn't extrapolated to a complete basis.", "thermal_terms": "An ideal gas at 1 bar, of rigid rotors with PBE0-D3(BJ)'s unscaled harmonic vibrations. The entropy of modes under about 100 cm⁻¹ is damped by Grimme's formula. Only one conformer counts, so entropies and free energies of floppy molecules are rough. All the methods share these terms, and the spin–orbit shift.", "charges_and_bond_orders": "Intrinsic charges and spin populations come from the DFT code's own form of intrinsic atomic orbitals, and bond orders are Wiberg–Mayer indices in similar orbitals.", "spin_orbit_coupling": "Only degenerate radicals' first-order lowering is counted, from their PBE0 orbitals, or for a free atom from the DFT code's built-in PBE atom."}, "check_against_measurements": "This reaction counts as unchecked, as the check had too few cases like it. On 16 measured enthalpies of reductive elimination (of H2, CH4, SiH4 or a halogen, mostly from groups 13 and 14), ωB97M-V is off by a mean of 11 kJ/mol (3.7%), and passes the marks that were set beforehand.", "check_of_the_search": "Of 139 random reactions that were searched again, with 2.5 times the effort and other random starts, 0 of 263 species and 2 of 32 saddles came out over 4 kJ/mol lower. The largest fall in a barrier was 41 kJ/mol (13%). The reaction enthalpies moved by a mean of 0.1 kJ/mol (0.04%). That leaves out 1 whose repeat hadn't ended.", "products_less_reactants": {"enthalpy_at_298_K_kJ_per_mol": {"ωB97M-V": 147.8, "PBE0-D3(BJ)": 161.0, "r²SCAN-D4": 160.2, "ωB97M(2)": 157.2, "CCSD(T)": 152.2}, "agreement": "The 5 values agree on its sign. They span 13 kJ/mol, or 9% of ωB97M-V's.", "its_parts_kJ_per_mol": {"ωB97M-V electronic energy": 154.1, "spin–orbit shift": -12.1, "PBE0-D3(BJ) zero-point energy": 4.0, "heating to 298 K": 1.8}, "PBE0-D3(BJ)_entropy_at_298_K_J_per_mol_K": 110, "ωB97M-V_Gibbs_energy_at_1_bar_kJ_per_mol": {"298 K": 115, "500 K": 93, "700 K": 71}, "D3(BJ)_dispersion's_part_of_PBE0's_value_kJ_per_mol": 7.4}, "barrier": {"path": "One step, in the reactant's spin, in which a hydrogen moves from the centre to the ligand, which leaves. No other mechanism was searched, and one may be faster. No saddle in the product's spin was searched, nor the crossing to it, so the real rate may be higher or lower by powers of ten.", "no_result": "The learned potential OrbMol-v2 found a saddle point, but neither PBE0-D3(BJ) nor ωB97M-V gave one from it that joins these reactants and products. That doesn't show that there is none."}, "species": [{"species": "SeH(nPr)", "name": "hydrido(propyl)selenium", "formula": "C3H8Se", "spin": "singlet", "starts_relaxed": {"by the learned potential": 32, "by DFT, until clearly higher": 3}, "in_PBE0-D3(BJ)": {"bonds_to_the_centre": [{"ligand": "H", "count": 1, "distances_Å": {"Se–H": 1.467}, "bond_order": 0.98, "relaxed_force_constant_N_per_m": 344, "ligand's_intrinsic_charge_e": 0.06}, {"ligand": "nPr", "count": 1, "distances_Å": {"Se–C": 1.955}, "bond_order": 1.0, "relaxed_force_constant_N_per_m": 245, "ligand's_intrinsic_charge_e": -0.03}], "angles_degrees": {"C–Se–H": [95]}, "centre's_charge_e": {"intrinsic": -0.04, "Bader": 0.15}, "dipole_moment_D": 1.62, "highest_filled_level_eV": -6.44, "orbital_gap_eV": 6.06, "zero_point_energy_kJ_per_mol": 267.6, "entropy_at_298_K_J_per_mol_K": 335, "strongest_harmonic_infrared_bands_[cm⁻¹,km/mol]": [[1239, 20], [3045, 34], [3075, 18], [3120, 49], [3134, 20]], "atoms_Å": "Se 0.000 0.000 0.000; H 0.405 0.288 -1.380; C -1.668 3.963 0.127; C -0.641 2.851 -0.023; C -1.270 1.481 0.115; H -2.453 3.882 -0.629; H -1.204 4.945 0.021; H -2.148 3.926 1.108; H 0.149 2.961 0.724; H -0.151 2.927 -0.998; H -1.727 1.355 1.099; H -2.048 1.318 -0.631"}}, {"species": "Se", "name": "selenium atom", "formula": "Se", "spin": "triplet", "⟨S²⟩_in_ωB97M-V": 2.003, "spins_tried": ["singlet", "triplet"], "electronic_energies_of_other_low_spins_over_this_one_kJ_per_mol": {"broken-symmetry singlet (a mixture of spins, with ⟨S²⟩ = 1.01 in ωB97M-V)": {"ωB97M-V": 37.3, "PBE0-D3(BJ)": 37.9, "r²SCAN-D4": 34.9, "ωB97M(2)": 42.4}}, "in_PBE0-D3(BJ)": {"centre's_intrinsic_spin_population": 2.0, "dipole_moment_D": 0.0, "highest_filled_level_eV": -6.86, "orbital_gap_eV": 2.66, "zero_point_energy_kJ_per_mol": 0.0, "entropy_at_298_K_J_per_mol_K": 177, "atoms_Å": "Se 0.000 0.000 0.000"}}, {"species": "C3H8", "name": "propane", "formula": "C3H8", "smiles": "CCC", "spin": "singlet"}], "run_times": ["search over shapes, conformers and spins, with the learned potential OrbMol-v2, 2 runs (11 to 12 atoms): 17 to 42 s each on 4 vCPUs (AMD EPYC).", "PBE0-D3(BJ) relaxations and vibrations, in the DFT code, 3 runs (1 to 12 atoms): 12 to 187 s each on 4 vCPUs (AMD EPYC).", "single points in four functionals, with PBE0's charges and bond orders, in the DFT code, 4 runs (1 to 12 atoms): 11 to 95 s each on 4 vCPUs (AMD EPYC).", "CCSD(T) in a triple-zeta basis, and MP2 in a quadruple-zeta one, in the DFT code (12 atoms): 34 s on 16 vCPUs (AMD EPYC).", "CCSD(T) in a triple-zeta basis, and MP2 in a quadruple-zeta one, in the DFT code (1 atoms): 7 s on 4 vCPUs (AMD EPYC).", "CCSD(T) in a triple-zeta basis, and MP2 in a quadruple-zeta one, in the DFT code (11 atoms): 12 s on 8 vCPUs (AMD EPYC).", "search for the saddle point, with the learned potential OrbMol-v2 (12 atoms): 166 s on 4 vCPUs (AMD EPYC).", "PBE0-D3(BJ) saddle search and vibrations, in the DFT code (12 atoms): 146 s on 4 vCPUs (AMD EPYC).", "ωB97M-V saddle search, relaxations and vibrations, in the DFT code (12 atoms): 211 s on 8 vCPUs (AMD EPYC)."]}